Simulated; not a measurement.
{"formula": "CsReF8", "space_group": "P4/nmm", "property": "relaxed structure and formation energy", "method": {"name": "r²SCAN", "program": "dft", "known_error": "On oxides and halides in our tests, it missed measured formation enthalpies by 0.07 eV per atom and volumes by 1% on average. Its competing phases and elements may have used one too. Put on one zero, their energies agreed within 0.13 meV per atom in nine of ten, but about one magnetic run in fifty ended in another state."}, "notes": ["A learned potential took the relaxation's first steps, and DFT finished it. No distortion of lower symmetry was looked for, except any that an order of spins or orbitals brings, so the crystal may be unstable against one.", "The values with spin–orbit coupling rest on a further run, with no atom moved. All the others leave it out.", "The hull is built from a list of measured and predicted phases of these elements, in the same method. Most of those were relaxed by a learned potential and then loosely by DFT, which in a few left the potential's cell as it was.", "In our tests the cohesive energies of 22 transition metals missed by 0.4 eV per atom on average, and a compound carries its elements' errors in proportion.", "A label such as F1 counts that element's sites, in the structure's order.", "The formation energy is relative to bcc Cs, hcp Re and F₂ molecules.", "Our list of phases has no other structure of this formula, so none was compared.", "The gap of a halide in r²SCAN is typically 25 to 35% too narrow, by our tests."], "structure": {"origin_choice": 2, "cell": {"a": 7.871, "c": 5.106}, "sites": [["Cs", "2a", 0.75, 0.25, 0], ["Re", "2c", 0.25, 0.25, 0.3856], ["F", "8i", 0.25, 0.0467, 0.583], ["F", "8j", 0.1068, 0.1068, 0.1816]], "relaxed_in": "r²SCAN", "before_relaxation": {"source": "a calculated one from the Materials Project", "space_group": "P4/nmm", "origin_choice": 2, "cell": {"a": 7.78, "c": 5.133}, "sites": [["Cs", "2a", 0.75, 0.25, 0], ["Re", "2c", 0.25, 0.25, 0.3916], ["F", "8i", 0.25, 0.0426, 0.5898], ["F", "8j", 0.1039, 0.1039, 0.1869]]}}, "values": {"formation_energy_eV_per_atom": -2.491, "energy_above_hull_meV_per_atom": 0, "cohesive_energy_eV_per_atom": 4.02, "band_gap_eV": 2.26, "gap_is_direct": false, "least_direct_gap_eV": 2.28, "density_g_per_cm3": 4.95, "volume_Å3_per_atom": 15.82, "magnetic_order": "none", "formation_energy_with_spin_orbit_eV_per_atom": -2.483, "band_gap_with_spin_orbit_eV": 2.25, "least_direct_gap_with_spin_orbit_eV": 2.26, "dimensions_of_bonding": 3, "is_polar": false, "nearest_neighbours_Å": {"Re–F": 1.89, "Cs–F": 3.16}, "neighbours": {"Cs": "12 F at 3.16 Å [4 more F at 3.78 Å]", "Re": "8 F (4 at 1.89 and 4 at 1.90 Å) [ReF₈ square antiprism]", "F1": "1 Re at 1.89 Å and 1 Cs at 3.16 Å", "F2": "1 Re at 1.90 Å and 2 Cs at 3.16 Å"}, "lowest_mixture_of_other_formulas": [{"formula": "ReF7", "space_group": "P-1", "share_of_atoms": 0.48, "formation_energy_eV_per_atom": -2.246, "structure_is_from": "the Materials Project"}, {"formula": "Cs2ReF8", "space_group": "Pnma", "share_of_atoms": 0.44, "formation_energy_eV_per_atom": -2.741, "structure_is_by_analogy": true}, {"formula": "CsF3", "space_group": "R-3m", "share_of_atoms": 0.08, "formation_energy_eV_per_atom": -1.58, "structure_is_from": "our own calculations"}], "energy_above_that_mixture_meV_per_atom": -81}, "notes_on_the_results": {"notes": ["The relaxed crystal is itself among the listed phases, one from the Materials Project, and the Materials Project or the COD lists a sample in its space group.", "No moments survive from a start with parallel spins.", "The band gap is indirect, from a point near k = (0, 0, 0.26) to Γ. The least direct gap lies at Γ. Here k is in the reciprocal axes of the conventional cell."]}, "run_times": {"relaxation_and_ground_state": ["r²SCAN single point, 3 runs (20 atoms): from 9 s (24 k-points) to 21 s (45 k-points, spin-polarised) on 4 vCPUs, summing to 49 s.", "r²SCAN relaxation (20 atoms, 45 k-points, 6 steps): 26 s on 4 vCPUs (Intel Xeon).", "r²SCAN single point with band energies (20 atoms, 45 k-points, bands at 39 k-points): 8 s on 16 vCPUs (AMD EPYC).", "r²SCAN single point with band energies (20 atoms, 45 k-points, bands at 12 k-points): 13 s on 4 vCPUs (AMD EPYC).", "r²SCAN+SOC single point with band energies (20 atoms, 24 k-points, bands at 10 k-points): 11 s on 16 vCPUs (AMD EPYC).", "Together these used 11 vCPU-minutes."]}}